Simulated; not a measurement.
{"formula": "SrZrO3", "space_group": "Imma", "property": "elastic stiffness", "method": {"name": "r²SCAN, from the stresses under strains of about 1% with the atoms relaxed, at 0 K", "program": "dft", "known_error": "In our tests of r²SCAN on semiconductors and insulators without moments, the bulk modulus was typically 6% from the measured one (167 crystals), and the shear modulus 4%, mostly too high (57)."}, "notes": ["The constants are the independent ones, in Voigt's notation, with x along a and y in the plane of a and b.", "The first three moduli are a polycrystal's, as Hill's means of Reuss's and Voigt's bounds, and they give the sound speeds and the Debye temperature. The hydrostatic bulk modulus is a single crystal's, in the limit of zero pressure. The minimum conductivity is Cahill's estimate of what vibrations alone would carry in the same solid fully disordered, at high temperature, and isn't the crystal's.", "An elastically stable crystal can still have unstable vibrations.", "The remaining notes are on the crystal's structure and ground state.", "The gap in r²SCAN is typically 20 to 30% too narrow, by our tests."], "values": {"bulk_modulus_GPa": 160, "shear_modulus_GPa": 84.1, "young_modulus_GPa": 215, "poisson_ratio": 0.28, "elastically_stable": true, "elastic_constants_GPa": {"C11": 279, "C12": 72.9, "C13": 114, "C22": 289, "C23": 95.3, "C33": 318, "C44": 81.2, "C55": 67.0, "C66": 77.0}, "density_g_per_cm3": 5.41, "hydrostatic_bulk_modulus_GPa": 160, "bulk_modulus_bounds_GPa": [160, 161], "shear_modulus_bounds_GPa": [82.9, 85.3], "universal_anisotropy_index": 0.16, "bulk_over_shear_modulus": 1.91, "young_moduli_along_x_y_z_GPa": [232, 254, 255], "linear_compressibilities_along_x_y_z_per_TPa": [2.31, 2.35, 1.61], "longitudinal_sound_speed_km_per_s": 7.1, "transverse_sound_speed_km_per_s": 3.94, "mean_sound_speed_km_per_s": 4.39, "debye_temperature_K": 543, "minimum_lattice_thermal_conductivity_W_per_m_K": 1.4}, "measured": ["Measured on SrZrO3 (Pnma): Poisson's ratio 0.25.", "Measured on SrZrO3 (perovskite, Pnma): Young's modulus 170 GPa.", "Measured on SrZrO3 (Pnma): bulk modulus 157 GPa (powder, quoted from McKnight et al. and Knight and Bull).", "Measured on SrZrO3 (Pnma): density 5.52 g/cm³ (theoretical (X-ray) density, alternative report).", "Measured on SrZrO3 (Pnma): density 5.48 g/cm³."], "structure": {"cell": {"a": 5.825, "b": 8.181, "c": 5.843}, "sites": [["Sr", "4e", 0, 0.25, 0.4895], ["Zr", "4a", 0, 0, 0], ["O", "4e", 0, 0.25, 0.9179], ["O", "8g", 0.25, 0.0451, 0.25]], "relaxed_in": "r²SCAN", "starting_structure": "a calculated one from the Materials Project"}, "ground_state": {"method": "r²SCAN", "program": "dft", "energy_above_hull_meV_per_atom": 0, "magnetic_order": "none"}, "run_times": {"this_property": ["r²SCAN relaxation in a fixed cell for the elastic constants, 6 runs (10 atoms, 5×5×5 k-mesh, 4 steps): 9 to 11 s each on 16 vCPUs (AMD EPYC), summing to 60 s.", "r²SCAN relaxation in a fixed cell for the elastic constants (10 atoms, 5×5×5 k-mesh, 1 step): 11 s on 4 vCPUs (AMD EPYC).", "Together these used 17 vCPU-minutes."]}}